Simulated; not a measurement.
{"formula": "ZrV2O7", "space_group": "Pa-3", "property": "Seebeck coefficient against doping and temperature", "of": {"carriers": "electrons"}, "method": {"name": "Boltzmann equation at a constant relaxation time, on HSE06's bands with spin–orbit coupling, as our own script fitted them to its levels and r²SCAN's", "program": "The DFT code and BoltzTraP2 26.3.1", "known_error": "In our only tests with gaps over 1 eV in r²SCAN, on three oxides and TiCoSb, whose gaps reach 2.2 eV, it fell short of all 14 measured coefficients, typically by a third. Our checks add no k-points between the lines that a note describes, so a value can occasionally be off by several times what they show, above all where many bands cross near an edge, as in a supercell."}, "notes": ["Each mass is that of one parabolic band with as many electrons and the same conductivity or Seebeck coefficient.", "While one sign of carrier conducts, the coefficient depends on how the relaxation time changes with energy, and not on its length. The second set of values has scattering in proportion to the density of states, which in doped crystals missed measurements by more, nearly always falling short, and sometimes had the wrong sign.", "The highest power factor is sought among the dopings of 10¹⁷ to 10²¹ per cm³ that give the coefficient the carriers' own sign, and leave the Fermi level within 0.5 eV of the gap.", "Doping only moves the Fermi level in the static crystal's bands, which is crude at 10²¹ per cm³. Phonon drag and polarons are left out, and whether the crystal can be so doped or so heated isn't calculated.", "The remaining notes are on the crystal's structure and ground state.", "In our tests on thirteen oxides of pentavalent V, the gap in r²SCAN was from 13% narrower than the measured one to 30% wider, and more often wider."], "structure": {"cell": {"a": 8.914}, "sites": [["Zr", "4a", 0, 0, 0], ["V", "8c", 0.3858, 0.3858, 0.3858], ["O", "4b", 0.5, 0.5, 0.5], ["O", "24d", 0.0636, 0.7051, 0.4082]], "relaxed_in": "r²SCAN", "starting_structure": "a calculated one from the Materials Project"}, "values": {"net_doping_per_cm3": [1e+18, 1e+19, 1e+20, 1e+21], "seebeck_coefficient_microvolt_per_K": {"300 K": [-568, -371, -184, -58], "600 K": [-663, -465, -271, -106], "900 K": [-715, -517, -321, -139]}, "seebeck_coefficient_with_scattering_by_density_of_states_microvolt_per_K": {"300 K": [-518, -321, -138, -20], "600 K": [-604, -406, -214, -58], "900 K": [-657, -459, -263, -90]}, "conductivity_over_relaxation_time_1e18_per_ohm_m_s": {"300 K": [0.031, 0.31, 3.0, 25], "600 K": [0.028, 0.28, 2.7, 23], "900 K": [0.024, 0.24, 2.4, 21]}, "fermi_level_above_the_conduction_band_bottom_eV": {"300 K": [-0.11, -0.04, 0.03, 0.18], "600 K": [-0.27, -0.15, -0.02, 0.16], "900 K": [-0.46, -0.28, -0.1, 0.13]}, "conductivity_mass_in_electron_masses": {"300 K": [0.91, 0.91, 0.94, 1.1], "600 K": [1.0, 1.0, 1.0, 1.2], "900 K": [1.2, 1.2, 1.2, 1.4]}, "seebeck_mass_in_electron_masses": {"300 K": [1.8, 1.8, 1.8, 2.0], "600 K": [1.9, 1.9, 1.9, 1.9], "900 K": [1.9, 1.9, 1.9, 1.8]}, "highest_power_factor_over_relaxation_time_1e10_W_per_m_K2_s": {"300 K": 11, "600 K": 28, "900 K": 42}, "doping_at_that_power_factor_per_cm3": {"300 K": 2e+20, "600 K": 5e+20, "900 K": 7e+20}, "seebeck_coefficient_at_that_power_factor_microvolt_per_K": {"300 K": -134, "600 K": -149, "900 K": -164}, "gap_of_these_bands_eV": 4.05}, "ground_state": {"method": "r²SCAN", "program": "dft", "energy_above_hull_meV_per_atom": 0, "magnetic_order": "none"}, "notes_on_the_results": {"notes": ["The bands are r²SCAN's, corrected by a fit to HSE06's own levels at 26 k-points. Near the edges the fit misses a point that is left out of it by about 2 meV, on average.", "The bands have a gap of 4.05 eV, against a gap of 2.98 eV in r²SCAN with spin–orbit coupling.", "Within 0.3 eV of their bottom, the conduction bands have minima at Γ (one valley, shared by 3 bands).", "The sums count the calculated bands' states within 1.2 eV of the band edges, with BoltzTraP2's limit on the Fermi function's argument (fd._FD_XMAX) set to 60. For the second set, our script finds the mean squared velocity at each energy in bins of 0.005 meV, on up to eight randomly shifted k-meshes.", "BoltzTraP2 interpolated the bands from 99 k-points that symmetry leaves distinct, and misses further points near the edges by about 1 meV. The crystal's lattice planes lie up to 8.9 Å apart, so each k-point near a band edge was put on a line of 12 across the zone, at right angles to those planes. As a check, the sums were repeated with lines of half as many, with other random shifts. That changes the given tables of Seebeck coefficients and conductivities by 2% or less, with a coefficient's size taken as at least 86 μV/K and at most 500."]}, "run_times": {"this_property": ["r²SCAN+SOC single point with band energies, 5 runs (40 atoms, 3×3×3 k-mesh): from 25 s (bands at 4 k-points) to 2.9 min (bands at 40 k-points) on 16 vCPUs, summing to 6.9 min.", "Gaussian-process model of a hybrid's correction to the bands, 3 runs: 1 to 2 s each on 4 vCPUs (Intel Xeon), summing to 5 s.", "HSE06+SOC single point with band energies, 4 runs (40 atoms, 2×2×2 k-mesh, light settings): from 3.3 min (bands at 4 k-points) to 5.3 min (bands at 6 k-points) on 32 vCPUs (AMD EPYC), summing to 18 min.", "BoltzTraP2, band interpolation and Boltzmann transport, 2 runs (40 atoms, 36 bands): 24 s (35 irreducible k-points) and 27 s (99 irreducible k-points) on 4 vCPUs (AMD EPYC).", "BoltzTraP2, band interpolation and search for valleys (40 atoms, 36 bands, 25 irreducible k-points): 3 s on 4 vCPUs (AMD EPYC).", "Together these used 11 vCPU-hours."]}}